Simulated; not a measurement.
{"property": "how strain changes a hop's barrier", "host": "fcc Au", "formula": "Au", "defect": "Mn on a site of Au paired with a vacancy of Au", "symbol": "Mn_Au–v_Au", "method": "Plane-wave PAW DFT, in a supercell of 108 sites with 4×4×4 k-points, Methfessel–Paxton smearing of 0.2 eV and the defect's own symmetry, at 0 K and without vibrations, dispersion or spin–orbit coupling. The starts are the lowest form and the highest saddle of the lowest path for long-range travel that a search with elastic bands had found in r²SCAN, without strain and with an older build. That path keeps the vacancy within 4.2 Å of the guest. PBEsol relaxed the atoms to 0.005 eV/Å without strain, and to 0.01 at each strain of the series. The saddle, to twice those forces, came from a minimum-mode search on 2×2×2 k-points that tested its curvature and order once but not its ends, and was mostly followed by relaxations across that mode and our own Newton steps along it. r²SCAN and RPBE each moved the atoms again, without strain. Each method has its own lattice and elastic constants, and its cutoff's middle is 390 eV in PBEsol, 570 eV in r²SCAN and 390 eV in RPBE. Each relaxed cell was searched for lower electronic states of that symmetry. A strained one starts from the unstrained structure and magnetic order, so another form may come lower under strain. Dipoles come from the stress less the perfect supercell's, averaged over the defect's own symmetry.", "known_error": "This kind missed its check against measurements. The main methods missed five measured migration volumes, all small and four of them in metals, by 93% of their mean size on average, and one in its sign. PBEsol came within 15% on average of ten activation volumes of diffusion in Cu, Ag, Au and Al, but those are mostly the vacancy's formation. Five interstitials' anisotropies at rest in bcc metals came within 4% on average, though four were measured only as one range. No compound or saddle's anisotropy was checked. The k-mesh suits the barrier and the migration volume, in which its error mostly cancels, but is coarse for each state's own relaxation volume and dipole. ", "definitions": "Strain and stress are positive in tension. The conventional cell's a lies along x and its b in the plane of x and y, and tensors are listed as xx, yy, zz, yz, xz and xy. The elastic dipole is minus the formation energy's slope in the strain, with the atoms' chemical potentials fixed. The relaxation volume is that energy's slope in the pressure, where 1 Å³ is 6.24 meV/GPa. It's the crystal's change of volume at a fixed number of sites. An atom's listed neighbours are only its nearest, and may leave out bonds that are over about a tenth longer. So these volumes and the series leave out the new site that a vacancy's atom may take elsewhere, which its formation volume and enthalpy would include. The barrier is the saddle's energy over the lowest form's, which needn't lie beside it, and leaves out the defect's formation. The migration dipole is the saddle's less the mean over the lowest form's orientations, and a positive migration volume means that pressure raises the barrier. Under biaxial strain the crystal is a film on the named plane with a free face, and under uniaxial stress a bar along the named direction with free sides, both by linear elasticity. Slopes are for the printed orientation under each equivalent plane or direction. The series takes at each sign the one that lowers the energy most, as if the defect could turn, and does so for the form and the saddle separately, so it gives the easiest copy of this hop, which needn't be enough for long-range travel. The barrier's slopes hold only while a strain splits the lowest form's orientations by less than kT.", "notes": ["Another form lay within 0.15 eV of the lowest, and could fall below it under strain."], "host_crystal": {"space_group": "Fm-3m", "a_b_c_Å": {"PBEsol": [4.083, 4.083, 4.083], "r²SCAN": [4.124, 4.124, 4.124], "RPBE": [4.198, 4.198, 4.198]}, "volume_per_atom_Å3": {"PBEsol": 17.01, "r²SCAN": 17.54, "RPBE": 18.5}, "bulk_modulus_GPa": {"PBEsol": 175, "r²SCAN": 154, "RPBE": 121}, "elastic_constants_in_PBEsol_GPa": {"C11": 193, "C12": 166, "C44": 34}}, "lowest_form": {"structure_in_PBEsol": {"point_group_within_0.04_Å": "4mm", "in_words": "One Mn has 12 Au at 2.83 to 2.86 Å, and lies on a site of Au, which in the perfect crystal has 12 neighbours at a mean 2.89 Å. A site of Au, which in the perfect crystal has 12 neighbours at a mean 2.89 Å, is empty, with 12 Au at 2.82 to 2.83 Å from its middle. The largest moments, in μB, are 4.03 on Mn.", "nearest_atoms_Å": ["Mn 2.03 0.00 0.00", "Au -2.02 1.99 1.99", "Au -2.02 -1.99 1.99", "Au -2.02 1.99 -1.99", "Au -2.02 -1.99 -1.99", "Au 0.00 1.98 0.00", "Au 0.00 0.00 1.98", "Au -4.03 2.00 0.00", "Au -4.03 0.00 2.00", "Au 0.00 -1.98 0.00", "Au 0.00 0.00 -1.98", "Au -4.03 -2.00 0.00", "Au -4.03 0.00 -2.00", "Au 2.04 2.01 2.01", "Au 2.04 -2.01 2.01", "Au 2.04 2.01 -2.01", "Au 2.04 -2.01 -2.01", "Au 4.07 2.01 0.00", "Au 4.07 0.00 2.01", "Au 4.07 -2.01 0.00"]}, "change_in_the_cell's_moment_μB": {"PBEsol": 4.7, "r²SCAN": 4.8, "RPBE": 4.7}, "guest's_moment_μB": {"PBEsol": 4.0, "r²SCAN": 4.3, "RPBE": 4.2}, "Bader_charges_and_volumes_in_PBEsol": "Mn +0.98 e and 11.1 Å³", "elastic_dipole_eV": {"PBEsol": [-10.2, -10.1, -10.1, 0.0, 0.0, 0.0], "r²SCAN": [-9.3, -9.1, -9.1, 0.0, 0.0, 0.0], "RPBE": [-7.6, -7.4, -7.4, 0.0, 0.0, 0.0]}, "relaxation_volume_Å3": {"PBEsol": -9.3, "r²SCAN": -9.5, "RPBE": -9.9}}, "saddle": {"structure_in_PBEsol": {"point_group_within_0.04_Å": "mmm", "in_words": "One Mn lies between the sites, with 4 Au at 2.59 Å. A site of Au, which in the perfect crystal has 12 neighbours at a mean 2.89 Å, is empty, with 11 Au at 2.72 to 2.97 Å from its middle. A second has the same distances. The largest moments, in μB, are 4.22 on Mn.", "nearest_atoms_Å": ["Mn 0.00 0.00 0.00", "Au 1.02 -1.02 2.15", "Au -1.02 1.02 2.15", "Au 1.02 -1.02 -2.15", "Au -1.02 1.02 -2.15", "Au -2.92 0.93 0.00", "Au -0.93 2.92 0.00", "Au 2.92 -0.93 0.00", "Au 0.93 -2.92 0.00", "Au 3.00 3.00 0.00", "Au -3.00 -3.00 0.00", "Au -3.01 -1.02 2.03", "Au 1.02 3.01 2.03", "Au 3.01 1.02 2.03", "Au -1.02 -3.01 2.03", "Au -3.01 -1.02 -2.03", "Au 1.02 3.01 -2.03", "Au 3.01 1.02 -2.03", "Au -1.02 -3.01 -2.03"]}, "change_in_the_cell's_moment_μB": {"PBEsol": 4.7, "r²SCAN": 4.8, "RPBE": 4.8}, "guest's_moment_μB": {"PBEsol": 4.2, "r²SCAN": 4.5, "RPBE": 4.4}, "Bader_charges_and_volumes_in_PBEsol": "Mn +1.00 e and 13.4 Å³", "elastic_dipole_eV": {"PBEsol": [-8.2, -8.2, -3.3, 0.0, 0.0, 0.3], "r²SCAN": [-7.5, -7.5, -2.9, 0.0, 0.0, 0.1], "RPBE": [-6.1, -6.1, -1.9, 0.0, 0.0, 0.2]}, "relaxation_volume_Å3": {"PBEsol": -6.0, "r²SCAN": -6.2, "RPBE": -6.2}}, "hop": {"largest_moves_between_its_ends": "Mn by (2.0, 2.0, 0.0) Å", "barrier_eV": {"PBEsol": 0.83, "r²SCAN": 0.66, "RPBE": 0.67}, "migration_dipole_eV": {"PBEsol": [1.9, 1.9, 6.8, 0.0, 0.0, 0.3], "r²SCAN": [1.6, 1.6, 6.3, 0.0, 0.0, 0.1], "RPBE": [1.4, 1.4, 5.5, 0.0, 0.0, 0.2]}, "migration_volume_Å3": {"PBEsol": 3.3, "r²SCAN": 3.3, "RPBE": 3.6}, "slopes_of_the_barrier": {"meV_per_%_of_biaxial_strain": {"(1 1 1), (1 1 -1)": {"PBEsol": -18, "r²SCAN": -16, "RPBE": -13}, "(1 -1 -1), (1 -1 1)": {"PBEsol": -27, "r²SCAN": -19, "RPBE": -19}}, "meV_per_%_of_strain_under_uniaxial_stress": {"[1 0 0], [0 1 0]": {"PBEsol": 21, "r²SCAN": 21, "RPBE": 18}, "[0 0 1]": {"PBEsol": -51, "r²SCAN": -48, "RPBE": -43}}}, "classical_rates_with_an_assumed_prefactor_of_1e13_per_s": {"at_400_°C": {"log10_of_hops_per_s": {"PBEsol": 6.8, "r²SCAN": 8.1, "RPBE": 8.0}, "factor_at_1_GPa_of_pressure": {"PBEsol": 0.7, "r²SCAN": 0.7, "RPBE": 0.68}, "range_of_the_methods_in_decades": 1.2}}}, "agreement_of_the_methods": "Each of the defect's volumes and slopes has 3 methods. Of the 7 that aren't close to zero, they agree on every sign, and their range is a median 14% of the largest size.", "series_in_PBEsol": {"hydrostatic_pressure": {"volume_change_%": [-1.5, 0.0, 1.5], "pressure_GPa": [2.75, 0.0, -2.5], "lowest_form": {"mean_distance_from_Mn_to_its_12_nearest_Au_Å": [2.831, 2.845, 2.859], "mean_distance_from_an_empty_site_of_Au_to_its_neighbours_Å": [2.811, 2.827, 2.844]}, "saddle": {"mean_distance_from_Mn_to_its_4_nearest_Au_Å": [2.579, 2.594, 2.608], "mean_distance_from_an_empty_site_of_Au_to_its_neighbours_less_any_that_has_left_its_site_Å": [2.845, 2.861, 2.878]}, "barrier_eV": [0.882, 0.827, 0.775]}, "biaxial_strain_on_(1 1 1)_unless_another_is_named": {"strain_%": [-2.0, -1.0, 0.0, 1.0, 2.0], "stress_GPa": [-4.1, -1.83, 0.0, 1.45, 2.59], "volume_change_per_unit_strain": 0.62, "lowest_form": {"mean_distance_from_Mn_to_its_12_nearest_Au_Å": [2.831, 2.839, 2.845, 2.851, 2.855], "mean_distance_from_an_empty_site_of_Au_to_its_neighbours_Å": [2.811, 2.82, 2.827, 2.834, 2.839]}, "saddle": {"plane": ["(1 1 1)", "(1 1 1)", null, "(1 -1 -1)", "(1 -1 -1)"], "mean_distance_from_Mn_to_its_4_nearest_Au_Å": [2.581, 2.587, 2.594, 2.599, 2.604], "mean_distance_from_an_empty_site_of_Au_to_its_neighbours_less_any_that_has_left_its_site_Å": [2.844, 2.853, 2.861, 2.866, 2.871]}, "barrier_eV": [0.872, 0.847, 0.827, 0.807, 0.804]}, "uniaxial_stress_along_[1 0 0]_unless_another_is_named": {"strain_%": [-1.0, 0.0, 1.0], "stress_GPa": [-0.35, 0.0, 0.42], "volume_change_per_unit_strain": 0.07, "lowest_form": {"direction": ["[1 0 0]", null, "[0 1 0]"], "mean_distance_from_Mn_to_its_12_nearest_Au_Å": [2.843, 2.845, 2.845], "mean_distance_from_an_empty_site_of_Au_to_its_neighbours_Å": [2.826, 2.827, 2.828]}, "saddle": {"direction": ["[1 0 0]", null, "[0 0 1]"], "mean_distance_from_Mn_to_its_4_nearest_Au_Å": [2.596, 2.594, 2.602], "mean_distance_from_an_empty_site_of_Au_to_its_neighbours_less_any_that_has_left_its_site_Å": [2.86, 2.861, 2.862]}, "barrier_eV": [0.808, 0.827, 0.778]}}, "run_times": ["PBEsol relaxation and search for lower states of the perfect supercell, in the DFT code (108 atoms): 73 s on 32 vCPUs (AMD EPYC).", "PBEsol relaxation and search for lower states, in the DFT code (107 atoms): 235 s on 32 vCPUs (AMD EPYC 9755).", "PBEsol relaxations and searches for lower states under strain of the perfect supercell, in the DFT code, 6 runs (108 atoms): 198 to 465 s each on 32 vCPUs (AMD EPYC).", "PBEsol relaxations and searches for lower states under strain, in the DFT code, 3 runs (107 atoms): 329 to 2,323 s each on 32 vCPUs (AMD EPYC, Intel Xeon).", "PBEsol saddle search, in the DFT code (107 atoms): 552 s on 32 vCPUs (AMD EPYC).", "PBEsol saddle search and search for lower states, in the DFT code (107 atoms): 297 s on 32 vCPUs (AMD EPYC 9755).", "PBEsol saddle searches and searches for lower states under strain, in the DFT code, 3 runs (107 atoms): 418 to 1,153 s each on 32 vCPUs (AMD EPYC, Intel Xeon).", "r²SCAN relaxation and search for lower states of the perfect supercell, in the DFT code (108 atoms): 193 s on 32 vCPUs (Intel Xeon).", "r²SCAN relaxation and search for lower states, in the DFT code (107 atoms): 433 s on 32 vCPUs (Intel Xeon).", "r²SCAN saddle search and search for lower states, in the DFT code (107 atoms): 2,210 s on 32 vCPUs (Intel Xeon).", "RPBE relaxation and search for lower states of the perfect supercell, in the DFT code (108 atoms): 39 s on 32 vCPUs (AMD EPYC).", "RPBE relaxation and search for lower states, in the DFT code (107 atoms): 211 s on 32 vCPUs (Intel Xeon).", "RPBE saddle search and search for lower states, in the DFT code (107 atoms): 204 s on 32 vCPUs (AMD EPYC 9755)."]}